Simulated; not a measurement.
{"series": "HfF* → Hf* + F*, on the clean faces of conductors", "what_changes": "the face", "about": "These values are gathered from the members' own records, and the series may have further members that aren't given here. A pair of members is compared in the methods that have both. The methods disagree on it if two put it in opposite orders, each by more than any stated margin, and it's otherwise too close to tell if one is within that margin. Signs are counted likewise. A percentage is null where the mean size is within the margin. Agreement between methods doesn't show that they're right.", "quantities": [{"quantity": "the reaction's energy, in eV", "methods_and_checks": ["Plane-wave PAW DFT. rev-vdW-DF2 made the structures and vibrations, from starts that learned potentials proposed, and r²SCAN+rVV10, optB88-vdW and RPBE are single points on those structures. optB88-vdW is close kin to rev-vdW-DF2, so their agreement shows little, and RPBE has no dispersion, so it binds large fragments too weakly. A star marks what is adsorbed. Each fragment is alone in its cell on a clean face, where a film that grows is crowded and rough. Energies are electronic, with no zero-point energy unless they say so. Against 9 binding energies of H, O and small molecules on Ru, Rh and Ir, derived from measurements, the mean absolute error was 0.33 eV (29% of the mean size) in rev-vdW-DF2, 0.49 (43%) in r²SCAN+rVV10, 0.33 (29%) in optB88-vdW and 0.29 (25%) in RPBE. In rev-vdW-DF2, all of them were too strong. RPBE's error is mostly that of NH₃ and two alkanes, which it binds too weakly or not at all. In rev-vdW-DF2, 7 differences between them of over 0.2 eV (0.61 on average) were 25% off, and 100% had the right sign. So rev-vdW-DF2 missed our pass mark (0.2 eV and 25%, with differences under 50% off and 85% right in sign). Trends between faces are barely tested. No measured case had a halogen, a precursor or a large ligand, or was on Mo or a compound. In all 26 whole reactions that were checked against tabulated enthalpies (of metal halides, carbonyls and RuO₄), all four methods put the way from the gaseous precursor to the film too far uphill, by a mean 1.6 to 1.9 eV a molecule (47% to 57% of the mean size). Their spread doesn't show this error, and how it's shared among the steps is unknown."], "members": [{"member": "HfN(100)", "rev-vdW-DF2": 0.57, "r²SCAN+rVV10": 0.53, "optB88-vdW": 0.52, "RPBE": 0.71}, {"member": "HfSi(210)", "rev-vdW-DF2": 0.95, "r²SCAN+rVV10": 1.1, "optB88-vdW": 0.92, "RPBE": 1.08}], "agreement": {"margin": 0.05, "all methods but RPBE": {"on_each_member's_sign": {"agree": 2, "disagree": 0}, "on_each_pair's_order": {"agree": 1, "disagree": 0}}, "all methods": {"on_each_member's_sign": {"agree": 2, "disagree": 0}, "on_each_pair's_order": {"agree": 1, "disagree": 0}}, "r²SCAN+rVV10 against rev-vdW-DF2": {"on_each_member's_sign": {"agree": 2, "disagree": 0}, "on_each_pair's_order": {"agree": 1, "disagree": 0}, "mean_difference": 0.055, "mean_absolute_difference_as_percent_of_the_mean_size": 12.5, "mean_absolute_difference_in_changes_between_members_as_percent_of_their_mean_size": 50.0}, "optB88-vdW against rev-vdW-DF2": {"on_each_member's_sign": {"agree": 2, "disagree": 0}, "on_each_pair's_order": {"agree": 1, "disagree": 0}, "mean_difference": -0.04, "mean_absolute_difference_as_percent_of_the_mean_size": 5.3, "mean_absolute_difference_in_changes_between_members_as_percent_of_their_mean_size": 5.3}, "RPBE against rev-vdW-DF2": {"on_each_member's_sign": {"agree": 2, "disagree": 0}, "on_each_pair's_order": {"agree": 1, "disagree": 0}, "mean_difference": 0.135, "mean_absolute_difference_as_percent_of_the_mean_size": 17.8, "mean_absolute_difference_in_changes_between_members_as_percent_of_their_mean_size": 2.6}}}, {"quantity": "the barrier, as the rise from the reactants to the highest of them, the top and the products, in eV", "methods_and_checks": ["Plane-wave PAW DFT. rev-vdW-DF2 made the structures and vibrations, from starts that learned potentials proposed, and r²SCAN+rVV10, optB88-vdW and RPBE are single points on those structures. optB88-vdW is close kin to rev-vdW-DF2, so their agreement shows little, and RPBE has no dispersion, so it binds large fragments too weakly. A star marks what is adsorbed. Each fragment is alone in its cell on a clean face, where a film that grows is crowded and rough. Energies are electronic, with no zero-point energy unless they say so. Against 15 barriers of small molecules on Ru, Rh, Ir and NiAl, derived from measurements (three are those of functionals that match molecular beams, one of them RPBE), the mean absolute error was 0.41 eV (46% of the mean size) in rev-vdW-DF2, 0.50 (55%) in r²SCAN+rVV10, 0.35 (39%) in optB88-vdW and 0.16 (18%) in RPBE. On average rev-vdW-DF2 put the 7 from the gas 0.56 eV (77%) too low, the 5 splittings on the surface 0.29 eV (31%) too low and the 3 recombinations 0.28 eV (22%) too high. In rev-vdW-DF2, 29 differences between them of over 0.2 eV (0.87 on average) were 58% off, and 86% had the right sign. So rev-vdW-DF2 missed our pass mark (0.2 eV and 25%, with differences under 50% off and 85% right in sign). RPBE met it. Trends between faces are barely tested. No measured case had a halogen, a precursor or a large ligand, or was on Mo or a silicide. In all 26 whole reactions that were checked against tabulated enthalpies (of metal halides, carbonyls and RuO₄), all four methods put the way from the gaseous precursor to the film too far uphill, by a mean 1.6 to 1.9 eV a molecule (47% to 57% of the mean size). Their spread doesn't show this error, and how it's shared among the steps is unknown."], "members": [{"member": "HfN(100)", "rev-vdW-DF2": 1.24, "r²SCAN+rVV10": 1.26, "optB88-vdW": 1.18, "RPBE": 1.49}, {"member": "HfSi(210)", "rev-vdW-DF2": 1.52, "r²SCAN+rVV10": 1.58, "optB88-vdW": 1.44, "RPBE": 1.61}], "agreement": {"margin": 0.05, "all methods but RPBE": {"on_each_member's_sign": {"agree": 2, "disagree": 0}, "on_each_pair's_order": {"agree": 1, "disagree": 0}}, "all methods": {"on_each_member's_sign": {"agree": 2, "disagree": 0}, "on_each_pair's_order": {"agree": 1, "disagree": 0}}, "r²SCAN+rVV10 against rev-vdW-DF2": {"on_each_member's_sign": {"agree": 2, "disagree": 0}, "on_each_pair's_order": {"agree": 1, "disagree": 0}, "mean_difference": 0.04, "mean_absolute_difference_as_percent_of_the_mean_size": 2.9, "mean_absolute_difference_in_changes_between_members_as_percent_of_their_mean_size": 14.3}, "optB88-vdW against rev-vdW-DF2": {"on_each_member's_sign": {"agree": 2, "disagree": 0}, "on_each_pair's_order": {"agree": 1, "disagree": 0}, "mean_difference": -0.07, "mean_absolute_difference_as_percent_of_the_mean_size": 5.1, "mean_absolute_difference_in_changes_between_members_as_percent_of_their_mean_size": 7.1}, "RPBE against rev-vdW-DF2": {"on_each_member's_sign": {"agree": 2, "disagree": 0}, "on_each_pair's_order": {"agree": 1, "disagree": 0}, "mean_difference": 0.17, "mean_absolute_difference_as_percent_of_the_mean_size": 12.3, "mean_absolute_difference_in_changes_between_members_as_percent_of_their_mean_size": 57.1}}}]}